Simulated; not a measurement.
{"reaction": "GaH2(vinyl) → GaH3 + C2H2", "what": "β-Hydride elimination from vinyl in dihydrido(vinyl)gallium, in the gas", "ligands": {"vinyl": "vinyl"}, "about": "Each species is calculated as one uncharged molecule in vacuum, in its lowest form found, whatever its form in a real solid, liquid or vapour. Molecules are chosen to fill series, and some have never been made.", "series": ["β-Hydride elimination from vinyl in MH2(vinyl), in the gas", "β-Hydride elimination from X in GaH2X, in the gas", "β-Hydride elimination from vinyl in Ga(vinyl)Z2, in the gas"], "method": {"program": "The DFT code, in Gaussian basis sets, with all electrons and scalar relativity (X2C).", "structures": "Shapes, conformers and spins were searched with the learned potential OrbMol-v2. The lowest few of each spin were then relaxed in PBE0-D3(BJ), which also gave the harmonic vibrations. That used x2c-TZVPPall on C and H, and the energies' basis on other atoms.", "energies": "Single points on those structures, each with a search for lower electronic states, in x2c-TZVPPall (quadruple zeta from K on) with added diffuse functions, and with no counterpoise correction. Open shells are unrestricted, and so is a singlet where that lowers it. Each species has the spin that is lowest in ωB97M-V, which is the main method. ωB97M(2) is a double hybrid.", "CCSD(T)": "On restricted Hartree–Fock orbitals, in x2c-TZVPPall, plus MP2's change on going to x2c-QZVPPall with added diffuse functions. Hf to Hg instead have cc-pwCVTZ-PP and cc-pwCVQZ-PP, with core potentials. The valence is correlated, with any shells just under it, and the rest is frozen. It isn't extrapolated to a complete basis.", "thermal_terms": "An ideal gas at 1 bar, of rigid rotors with PBE0-D3(BJ)'s unscaled harmonic vibrations. The entropy of modes under about 100 cm⁻¹ is damped by Grimme's formula. Only one conformer counts, so entropies and free energies of floppy molecules are rough. All the methods share these terms, and the spin–orbit shift.", "charges_and_bond_orders": "Intrinsic charges and spin populations come from the DFT code's own form of intrinsic atomic orbitals, and bond orders are Wiberg–Mayer indices in similar orbitals.", "spin_orbit_coupling": "Only degenerate radicals' first-order lowering is counted, from their PBE0 orbitals, or for a free atom from the DFT code's built-in PBE atom."}, "check_against_measurements": "This kind of step is unchecked, as the check had no such case. On 16 measured enthalpies of reductive elimination (of H2, CH4, SiH4 or a halogen, mostly from groups 13 and 14), ωB97M-V is off by a mean of 11 kJ/mol (3.7%), and passes the marks that were set beforehand.", "check_of_the_search": "Of 139 random reactions that were searched again, with 2.5 times the effort and other random starts, 0 of 263 species and 2 of 32 saddles came out over 4 kJ/mol lower. The largest fall in a barrier was 41 kJ/mol (13%). The reaction enthalpies moved by a mean of 0.1 kJ/mol (0.04%). That leaves out 1 whose repeat hadn't ended.", "products_less_reactants": {"enthalpy_at_298_K_kJ_per_mol": {"ωB97M-V": 171.5, "PBE0-D3(BJ)": 191.5, "r²SCAN-D4": 183.2, "ωB97M(2)": 169.4, "CCSD(T)": 169.0}, "agreement": "The 5 values agree on its sign. They span 23 kJ/mol, or 13% of ωB97M-V's.", "its_parts_kJ_per_mol": {"ωB97M-V electronic energy": 190.4, "spin–orbit shift": 0.0, "PBE0-D3(BJ) zero-point energy": -23.8, "heating to 298 K": 4.8}, "PBE0-D3(BJ)_entropy_at_298_K_J_per_mol_K": 121, "ωB97M-V_Gibbs_energy_at_1_bar_kJ_per_mol": {"298 K": 135, "500 K": 111, "700 K": 86}, "D3(BJ)_dispersion's_part_of_PBE0's_value_kJ_per_mol": 5.4}, "barrier": {"path": "One step, in the reactant's spin, in which a hydrogen moves from the ligand's β carbon to the centre, through a four-membered ring. No other mechanism was searched, and one may be faster.", "search": "It's the lowest found in 16 tries with the learned potential OrbMol-v2, refined in PBE0-D3(BJ). It was followed downhill to both sides in PBE0-D3(BJ) too.", "check_against_measurements": "This reaction counts as unchecked, as the check had too few cases like it. A check on 9 measured activation energies (of β-hydride elimination from alkyls of B, Al and Ga, and of the decay of SiH4, Si2H6 and GeH4) missed its marks, as only 5 gave a saddle in PBE0. With ωB97M-V added for such saddles, 9 of the same cases give one, and ωB97M-V is off by a mean of 10 kJ/mol (6.3%), and most on Si2H6, whose saddle lies under its products. Its changes between like molecules are 83% off, and too few are clear for a verdict.", "from_the_separate_reactants_to_the_saddle_without_tunnelling": {"enthalpy_at_298_K_kJ_per_mol": {"ωB97M-V": 203.9, "PBE0-D3(BJ)": 203.9, "r²SCAN-D4": 189.3, "ωB97M(2)": 205.1, "CCSD(T)": 203.9}, "agreement": "The 5 values agree on its sign. They span 16 kJ/mol, or 8% of ωB97M-V's.", "its_parts_kJ_per_mol": {"ωB97M-V electronic energy": 221.4, "spin–orbit shift": 0.0, "PBE0-D3(BJ) zero-point energy": -16.8, "heating to 298 K": -0.7}, "PBE0-D3(BJ)_entropy_at_298_K_J_per_mol_K": -7, "ωB97M-V_Gibbs_energy_at_1_bar_kJ_per_mol": {"298 K": 206, "500 K": 207, "700 K": 208}, "D3(BJ)_dispersion's_part_of_PBE0's_value_kJ_per_mol": -0.6}, "saddle_in_PBE0-D3(BJ)": {"imaginary_wavenumber_cm⁻¹": 789, "breaking": [{"bond": "C–H", "length_Å": 1.805, "order": 0.23}, {"bond": "Ga–C", "length_Å": 2.153, "order": 0.47}], "forming": [{"bond": "Ga–H", "length_Å": 1.636, "order": 0.64}], "moving_hydrogen's_intrinsic_charge_e": -0.1, "centre's_intrinsic_charge_e": 0.38, "atoms_Å": "Ga 0.000 0.000 0.000; H -0.602 -1.353 -0.427; H -0.621 1.395 0.207; C 1.999 -0.236 1.078; C 1.037 -0.418 1.840; H 1.509 0.152 -0.616; H 3.010 -0.151 0.740; H 0.674 -0.647 2.821"}}, "rates": {"method": "Transition-state theory for this one path, with no tunnelling or recrossing. It's capped where the step or its reverse would outrun the collisions of hard spheres 5 Å across. It's the forward rate alone, in the high-pressure limit, so a small molecule at a reactor's pressure can be far slower, and a surface far faster. The rates aren't checked against measurements, and an error of 10 kJ/mol changes one 8-fold at 300 °C. The methods share their entropies, whose error can be tenfold too, and isn't in the spread.", "200 °C": {"log10_of_the_rate_per_s": {"ωB97M-V": -9.9, "PBE0-D3(BJ)": -9.9, "r²SCAN-D4": -8.3, "ωB97M(2)": -10.0, "CCSD(T)": -9.9}, "spread_across_methods_in_powers_of_ten": 1.7, "in_ωB97M-V": {"set_by": "the saddle", "ΔH_kJ_per_mol": 204, "log10_of_the_prefactor_of_exp(−ΔH/RT)_per_s": 12.7}}, "300 °C": {"log10_of_the_rate_per_s": {"ωB97M-V": -5.8, "PBE0-D3(BJ)": -5.8, "r²SCAN-D4": -4.5, "ωB97M(2)": -5.9, "CCSD(T)": -5.8}, "spread_across_methods_in_powers_of_ten": 1.4, "in_ωB97M-V": {"set_by": "the saddle", "ΔH_kJ_per_mol": 205, "log10_of_the_prefactor_of_exp(−ΔH/RT)_per_s": 12.8}}, "400 °C": {"log10_of_the_rate_per_s": {"ωB97M-V": -3.0, "PBE0-D3(BJ)": -3.0, "r²SCAN-D4": -1.9, "ωB97M(2)": -3.1, "CCSD(T)": -3.0}, "spread_across_methods_in_powers_of_ten": 1.2, "in_ωB97M-V": {"set_by": "the saddle", "ΔH_kJ_per_mol": 205, "log10_of_the_prefactor_of_exp(−ΔH/RT)_per_s": 12.9}}}, "species": [{"species": "GaH2(vinyl)", "name": "dihydrido(vinyl)gallium", "formula": "C2H5Ga", "spin": "singlet", "starts_relaxed": {"by the learned potential": 32, "by DFT, until clearly higher": 3}, "in_PBE0-D3(BJ)": {"bonds_to_the_centre": [{"ligand": "H", "count": 2, "distances_Å": {"Ga–H": 1.554}, "bond_order": 0.94, "relaxed_force_constant_N_per_m": 227, "ligand's_intrinsic_charge_e": -0.16}, {"ligand": "vinyl", "count": 1, "distances_Å": {"Ga–C": 1.938}, "bond_order": 0.92, "relaxed_force_constant_N_per_m": 255, "ligand's_intrinsic_charge_e": -0.26}], "angles_degrees": {"C–Ga–H": [117, 122], "H–Ga–H": [121]}, "centre's_charge_e": {"intrinsic": 0.58, "Bader": 1.23}, "dipole_moment_D": 0.81, "highest_filled_level_eV": -8.04, "orbital_gap_eV": 6.29, "zero_point_energy_kJ_per_mol": 144.4, "entropy_at_298_K_J_per_mol_K": 297, "strongest_harmonic_infrared_bands_[cm⁻¹,km/mol]": [[479, 59], [636, 130], [759, 138], [1971, 167], [1982, 208]], "atoms_Å": "Ga 0.000 0.000 0.000; H -1.342 -0.563 0.545; H 0.061 0.810 -1.328; C 2.811 0.230 0.436; C 1.678 -0.267 0.932; H 2.829 0.792 -0.495; H 3.773 0.102 0.927; H 1.733 -0.819 1.867"}}, {"species": "GaH3", "name": "gallium trihydride", "formula": "H3Ga", "spin": "singlet", "starts_relaxed": {"by the learned potential": 16, "by DFT, until clearly higher": 3}, "in_PBE0-D3(BJ)": {"bonds_to_the_centre": [{"ligand": "H", "count": 3, "distances_Å": {"Ga–H": 1.554}, "bond_order": 0.95, "relaxed_force_constant_N_per_m": 228, "ligand's_intrinsic_charge_e": -0.16}], "angles_degrees": {"H–Ga–H": [120]}, "centre's_charge_e": {"intrinsic": 0.47, "Bader": 1.18}, "dipole_moment_D": 0.0, "highest_filled_level_eV": -8.59, "orbital_gap_eV": 6.77, "zero_point_energy_kJ_per_mol": 49.2, "entropy_at_298_K_J_per_mol_K": 218, "strongest_harmonic_infrared_bands_[cm⁻¹,km/mol]": [[732, 157], [766, 275], [1989, 496]], "atoms_Å": "Ga 0.000 0.000 0.000; H 0.301 0.939 -1.200; H 1.107 -0.299 1.048; H -1.408 -0.639 0.152"}}, {"species": "C2H2", "name": "acetylene", "formula": "C2H2", "smiles": "C#C", "spin": "singlet"}], "run_times": ["search over shapes, conformers and spins, with the learned potential OrbMol-v2, 3 runs (4 to 8 atoms): 14 to 68 s each on 4 vCPUs (AMD EPYC, Intel Xeon).", "PBE0-D3(BJ) relaxations and vibrations, in the DFT code, 3 runs (4 to 8 atoms): 8 to 208 s each on 4 vCPUs (AMD EPYC).", "single points in four functionals, with PBE0's charges and bond orders, in the DFT code, 4 runs (4 to 8 atoms): 18 to 55 s each on 4 vCPUs (AMD EPYC).", "CCSD(T) in a triple-zeta basis, and MP2 in a quadruple-zeta one, in the DFT code, 2 runs (8 atoms): 19 to 29 s each on 8 vCPUs (AMD EPYC).", "CCSD(T) in a triple-zeta basis, and MP2 in a quadruple-zeta one, in the DFT code, 2 runs (4 atoms): 6 to 8 s each on 4 vCPUs (AMD EPYC).", "search for the saddle point, with the learned potential OrbMol-v2 (8 atoms): 83 s on 4 vCPUs (AMD EPYC).", "PBE0-D3(BJ) saddle search and vibrations, in the DFT code (8 atoms): 170 s on 4 vCPUs (AMD EPYC)."]}